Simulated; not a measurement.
{"material": "amorphous In₆₂Mg₁₆Zn₁₄Sn₈ oxide", "family": "amorphous oxide semiconductors", "design": {"base": "In", "second": "Mg", "second_percent": 16, "third": "Sn", "third_percent": 8, "fourth": "Zn", "fourth_percent": 14}, "nominal_atomic_percent": {"In": 25.94, "Mg": 6.69, "O": 58.16, "Sn": 3.35, "Zn": 5.86}, "method": "One cell of this glass, which learned potentials quenched from the melt and DFT then relaxed. One cell's values scatter about the glass's. Springs kept the hot anions from pairing. So fast a quench leaves more disorder than a real glass has, and the composition may really crystallise or unmix. VASP then calculated the cells in r²SCAN+rVV10 at one k-point, without spin. A cell counts as relaxed if no force is over 0.15 eV/Å. A learned potential proposes how the ions follow a strain or a field, and directions in which it slides are pinned. That can leave one cell's modulus a fifth too high. The moduli are Voigt's averages, an upper bound. Neighbours are counted within 1.32 times the cation's usual distance to its three nearest anions, and their means are over the cations. The mean bond length averages each kind of bond's median. The formation energy is from the elements' crystals and molecules, whose runs had their own cutoff and k-meshes, with no correction. The electrons' responses are plain r²SCAN's. ε∞ is from our DFT code, by perturbation theory on a 3×3×3 mesh, with the cells as VASP had relaxed them. The ions' part of κ is VASP's, with Born charges from a finite field at one k-point. The spectrum is VASP's, of independent electrons on a 3×3×3 mesh, with the empty bands raised by HSE06's shift. Tauc's line is fitted where α is 30,000 to 200,000 per cm, and no gap is given where it ends well below the cells' lowest transitions. The index is at 633 nm, from our DFT code's ε∞, with that spectrum's dispersion.", "check_against_measurements": {"summary": "Against measurements on dense films and bulk glasses of oxides and oxynitrides, this method's mean error, and its root-mean-square error in a change, were: density 1% low and 5% (45 cases); Young's modulus 18% low and 21% (29 cases); index 1% high and 3% (34 cases); dielectric constant κ 3% low and 37% (76 cases); Tauc gap 13% low and 23% (31 cases, and 1 with no value). Over amorphous materials of all sorts, they were 1% high and 2% for 50 bond lengths, and 1% high and 13% for 53 coordination numbers. No formation energy or thermal conductivity was compared. Those cases had ε∞ from VASP's finite field at one k-point, so the index and κ with our DFT code's ε∞ haven't been compared with measurements.", "properties": {"density": {"bar": "met", "least_change_taken_as_resolved": "12%"}, "Young's modulus": {"bar": "missed, with an error in a change of 21% (23% among films), against a bar of 11% and 64% for predicting no change", "least_change_taken_as_resolved": "26%"}, "refractive index": {"bar": "missed, with an error in a change of 4.1% among films, against a bar of 3.5% and 19% for predicting no change", "least_change_taken_as_resolved": "7%"}, "dielectric constant κ": {"bar": "missed, with an error in a change of 37% (45% among films), against a bar of 15% and 90% for predicting no change", "least_change_taken_as_resolved": "57%"}, "mean bond length": {"bar": "missed, with an error in a change of 2.7% among films, against a bar of 2% and 22% for predicting no change", "least_change_taken_as_resolved": "4%"}, "mean coordination number": {"bar": "missed, with an error in a change of 13% (15% among films), against a bar of 10% and 69% for predicting no change", "least_change_taken_as_resolved": "17%"}}}, "atoms_in_the_cell": {"In": 26, "Mg": 7, "O": 58, "Sn": 3, "Zn": 6}, "density_g_per_cm3": 6.238, "youngs_modulus_gpa": 111.89, "mean_coordination": 5.31, "mean_bond_length_angstrom": 2.112, "formation_energy_ev_per_atom": -1.901, "static_dielectric_constant": 13.821, "refractive_index": 2.13, "bulk_modulus_gpa": 108.404, "shear_modulus_gpa": 42.128, "electronic_dielectric_constant": 4.265, "hse06_gap_between_levels_at_gamma_ev": 2.188, "failures": [], "structure_from_the_learned_potential": {"cubic_cell_side_angstrom": 10.9, "positions_angstrom": {"In": [[7.61, 9.045, 4.804], [3.284, 0.133, 9.451], [8.709, 3.006, 0.149], [8.07, 5.54, 5.377], [4.333, 0.104, 1.753], [1.606, 5.854, 3.788], [5.101, 0.774, 4.965], [8.557, 10.437, 7.479], [6.325, 8.009, 1.957], [8.227, 1.521, 4.97], [7.503, 0.395, 1.939], [10.45, 3.044, 2.563], [5.433, 5.166, 8.144], [2.692, 3.064, 6.85], [2.749, 6.387, 7.185], [9.421, 8.295, 0.578], [4.658, 6.518, 4.59], [5.025, 8.802, 7.409], [1.377, 0.929, 4.052], [2.585, 8.955, 4.285], [6.546, 3.539, 2.595], [2.313, 3.229, 0.727], [3.688, 7.932, 10.395], [10.638, 5.268, 8.666], [10.411, 8.717, 3.41], [10.766, 3.453, 5.594]], "Mg": [[3.924, 5.462, 1.73], [1.119, 0.071, 0.944], [9.176, 5.863, 2.458], [5.526, 2.762, 10.623], [6.355, 10.484, 10.119], [0.697, 5.815, 0.686], [5.641, 1.611, 7.768]], "O": [[10.399, 1.713, 0.066], [10.666, 4.792, 3.982], [9.818, 7.024, 9.729], [7.53, 1.288, 7.114], [8.42, 2.263, 2.31], [1.533, 10.374, 5.577], [3.233, 7.246, 3.154], [5.992, 5.473, 6.053], [7.901, 6.951, 1.152], [5.04, 6.837, 0.757], [0.987, 4.175, 10.141], [4.163, 3.957, 0.444], [2.912, 5.323, 5.376], [5.623, 1.699, 1.658], [5.085, 1.122, 9.602], [1.968, 1.311, 7.921], [4.564, 2.42, 6.259], [6.947, 6.285, 9.118], [1.026, 10.053, 2.883], [5.074, 10.758, 6.816], [9.052, 10.457, 5.419], [10.251, 9.048, 7.529], [8.706, 9.49, 2.28], [9.125, 6.225, 7.135], [0.883, 7.673, 4.717], [9.427, 3.524, 9.102], [3.594, 10.876, 3.719], [7.191, 8.58, 6.951], [1.323, 1.916, 2.156], [1.991, 1.494, 10.462], [9.921, 4.509, 1.198], [10.237, 1.826, 4.321], [6.071, 7.935, 3.96], [6.03, 9.871, 1.138], [8.043, 9.373, 9.404], [1.774, 2.692, 5.057], [2.985, 10.071, 0.538], [3.444, 4.545, 8.035], [6.409, 2.47, 4.437], [10.792, 9.688, 10.753], [1.837, 7.108, 10.546], [3.742, 8.018, 5.904], [10.614, 7.161, 1.944], [0.842, 6.773, 7.703], [6.296, 3.359, 8.641], [6.913, 3.991, 0.534], [7.742, 5.061, 3.438], [6.784, 10.826, 3.962], [7.781, 0.903, 10.722], [1.981, 4.985, 1.927], [4.889, 4.741, 3.351], [9.043, 7.493, 4.639], [8.701, 3.567, 6.015], [0.635, 3.652, 7.514], [2.07, 9.49, 8.585], [10.294, 0.745, 8.301], [4.838, 9.393, 9.432], [4.322, 7.03, 8.416]], "Sn": [[0.858, 10.51, 7.395], [0.474, 2.355, 9.251], [8.28, 7.557, 8.437]], "Zn": [[10.536, 7.521, 6.244], [5.186, 3.858, 5.14], [8.049, 3.099, 7.818], [6.72, 5.825, 0.054], [9.489, 0.115, 10.221], [0.724, 8.226, 9.412]]}}, "structure_relaxed_by_dft": {"cubic_cell_side_angstrom": 10.875, "positions_angstrom": {"In": [[7.6, 9.028, 4.796], [3.279, 0.125, 9.406], [8.685, 3.004, 0.142], [8.047, 5.529, 5.361], [4.301, 0.124, 1.73], [1.594, 5.84, 3.776], [5.089, 0.773, 4.966], [8.532, 10.419, 7.463], [6.293, 7.995, 1.962], [8.214, 1.527, 4.947], [7.478, 0.399, 1.941], [10.44, 3.027, 2.539], [5.418, 5.155, 8.14], [2.683, 3.069, 6.833], [2.739, 6.377, 7.181], [9.398, 8.276, 0.576], [4.642, 6.503, 4.593], [5.018, 8.779, 7.399], [1.396, 0.927, 4.034], [2.585, 8.935, 4.273], [6.522, 3.533, 2.589], [2.322, 3.221, 0.716], [3.676, 7.915, 10.373], [10.6, 5.25, 8.637], [10.398, 8.701, 3.405], [10.742, 3.443, 5.568]], "Mg": [[3.908, 5.467, 1.731], [1.118, 0.06, 0.935], [9.159, 5.845, 2.452], [5.519, 2.764, 10.592], [6.341, 10.454, 10.105], [0.695, 5.798, 0.677], [5.627, 1.614, 7.762]], "O": [[10.374, 1.708, 0.078], [10.629, 4.787, 3.966], [9.792, 6.995, 9.718], [7.503, 1.285, 7.092], [8.403, 2.256, 2.319], [1.509, 10.342, 5.553], [3.238, 7.231, 3.135], [5.979, 5.466, 6.05], [7.881, 6.944, 1.167], [5.026, 6.825, 0.756], [0.987, 4.167, 10.11], [4.166, 3.969, 0.436], [2.897, 5.309, 5.372], [5.603, 1.706, 1.652], [5.073, 1.121, 9.594], [1.965, 1.294, 7.882], [4.554, 2.414, 6.262], [6.921, 6.292, 9.102], [1.034, 10.028, 2.861], [5.054, 10.738, 6.819], [9.044, 10.44, 5.41], [10.215, 9.014, 7.518], [8.7, 9.486, 2.272], [9.098, 6.198, 7.124], [0.891, 7.655, 4.706], [9.4, 3.512, 9.079], [3.586, 10.856, 3.713], [7.18, 8.571, 6.942], [1.346, 1.906, 2.142], [1.99, 1.482, 10.425], [9.9, 4.502, 1.183], [10.232, 1.808, 4.302], [6.078, 7.892, 3.968], [6.006, 9.858, 1.148], [8.026, 9.355, 9.403], [1.785, 2.69, 5.035], [2.971, 10.037, 0.526], [3.434, 4.532, 8.033], [6.393, 2.461, 4.425], [10.773, 9.661, 10.715], [1.832, 7.08, 10.516], [3.734, 8.011, 5.89], [10.598, 7.143, 1.941], [0.83, 6.755, 7.684], [6.286, 3.35, 8.637], [6.899, 3.984, 0.536], [7.727, 5.04, 3.427], [6.761, 10.789, 3.958], [7.752, 0.915, 10.694], [1.971, 4.965, 1.923], [4.872, 4.735, 3.344], [9.028, 7.475, 4.631], [8.678, 3.554, 5.991], [0.628, 3.637, 7.49], [2.071, 9.447, 8.542], [10.267, 0.741, 8.288], [4.833, 9.374, 9.416], [4.312, 7.015, 8.407]], "Sn": [[0.848, 10.477, 7.372], [0.471, 2.346, 9.229], [8.269, 7.543, 8.419]], "Zn": [[10.506, 7.495, 6.216], [5.173, 3.843, 5.134], [8.028, 3.091, 7.793], [6.702, 5.817, 0.063], [9.454, 0.105, 10.209], [0.713, 8.192, 9.374]]}}, "run_times": ["r²SCAN response to a field in our DFT code, 4 runs (100 to 101 atoms): 26 to 30 s each on one H100."]}